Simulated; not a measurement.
{"title": "Selective deposition: binding and first reactions of ethanedithiol [1,2-ethanedithiol] on bare Cu(111)", "notation": "A star marks what is bound to the surface.", "series": [{"series": "Selective deposition: ethanedithiol [1,2-ethanedithiol] on each surface", "what_changes": "the surface"}, {"series": "Selective deposition: each inhibitor on bare Cu(111)", "what_changes": "the inhibitor"}], "method": {"slab": "The slab was cut from the bulk crystal, with 4 atomic layers. The lowest 2 are held at the bulk's places. For this record DFT relaxed all but the 32 held atoms of the slab's 64 (Cu₆₄), in a periodic cell of 10.07 by 10.07 Å at 120° (0.88 nm²) that is 25 Å high.", "dft": "Plane-wave PAW DFT, with a cutoff of 510 eV (around which the plane waves fade out), a 4×4 mesh of k-points shifted from Γ by 0.5 and 0.5 of a step, Gaussian smearing of 0.2 eV and a dipole correction. Each gas is one molecule in a box, at the same cutoff. Structures were converged on r²SCAN+rVV10's own forces, to 0.03 eV/Å unless a doubt says otherwise, by our optimiser, in which a learned potential only chooses the next point. Each energy is then a single point with a search for lower electronic states, magnetic ones included. The values in optB88-vdW, rev-vdW-DF2 and RPBE are such single points on r²SCAN+rVV10's structures, and not those methods' own minima or saddles. RPBE has no dispersion term, so can put a state that dispersion binds, as it does a large adsorbed molecule, far too high.", "search_for_poses": "Poses of the whole molecule were proposed by the learned potential PET-MAD-S 1.6.0 and another learned potential, from 240 starts and by brief heating. DFT relaxed 6 of the lowest. The bound state is the lowest that stayed whole, of those and of the reactions' own starts, and a lower one may exist.", "search_for_reactions": "The sorts of reaction were chosen by rule, from the molecule's groups and the face's sites. Each was searched with the potential PET-MAD (PET-MAD-S 1.6, learned from r²SCAN without spin), with D3(BJ) added, from many docked starts at a few sites of each kind and from the lowest poses, by climbing from half-made bonds and by driving them. DFT followed the likeliest paths of the likeliest sorts, going by their tops and by how firmly their products are held. A product is its own path's, and a lower one may lie at another site. A saddle has a negative curvature in DFT, and was followed down on both sides. No barrier was searched for between the gas, the bound state and a path's own start. A lower path, or another reaction altogether, may exist.", "warnings": "The optimiser's points go through the program's interface for dynamics, which can warn of a trajectory's energy whenever the search jumps to an unrelated structure. A real change of electronic state at a given structure shows against its single point, and is then listed as a doubt.", "states": "All of these are r²SCAN+rVV10's, unless a key names another method. An atom's number is its place in the cell, and a bonded neighbour is any atom within about 1.3 times the sum of the covalent radii, which at a saddle can be a mere contact. Energies count from the surface before the step, with any arriving gas far away. An imaginary wavenumber is from DFT's curvature along a direction that the optimiser's model gave, so its size is a lower limit. Where a molecule has no bound empty level, its LUMO is a state of its box. A d band's centre is taken from 10 eV below the Fermi level to 5 eV above. The dipole is the whole cell's, and is positive where its positive end is on top. Lists of vibrations hold the other atoms still, and so can give a smaller imaginary one. Positions are those of the molecule and the atoms that hold it, with the vacuum along +z."}, "known_errors": ["This method's transition states missed our check against measurements: r²SCAN+rVV10 put 18 of 19, mostly of small molecules on silicon and metals, lower against the gas than experiments do, and was off by 0.38 eV on average (76% of their mean size, or 3.7 decades in a rate at 250 °C), and rev-vdW-DF2 by 0.30 eV (59%). A second check judged r²SCAN+rVV10's mean errors by pass marks that we fixed beforehand. Its measurements are mostly of small molecules, and its desorptions mostly of weakly bound ones, near 200 K. The 55 free-energy barriers to desorption from metals were 22% off, mostly too high, which passes, but is no better than guessing one value for all (rev-vdW-DF2 was 30% off, mostly too low, and misses). Without Au and Ag r²SCAN+rVV10's error is 32%, which would miss. The 31 on bare oxides and graphite were 18% off, which passes (rev-vdW-DF2 was 29% off, and misses). The 20 prefactors of desorption were 1.5 decades off, mostly too high, which only just passes, but is no better than guessing one value for all. The 16 free-energy barriers to a first reaction on metals were 26% off, mostly too low, which misses (rev-vdW-DF2 was 26% off, mostly too low, and misses). The 14 free-energy barriers to a layer's decomposition on metals were 51% off, mostly too high, which misses, and is no better than guessing one value for all (rev-vdW-DF2 was 50% off, and misses). The worst was four times too high, in a perfect layer that left its fragments no free site, and 3 more layers gave no value. The 10 chances that a precursor reacts at a collision were 4.2 decades off, too high in 8, which misses, and is no better than guessing one value for all (rev-vdW-DF2 was 4.0 decades off, too high in 8, and misses). About half of those references are our estimates from the dose that saturates a face, whereas the calculation is for its best site. The 12 chances that H₂ or CH₄ reacts at a collision with a metal were 1.6 decades off, too high in 12, which passes (rev-vdW-DF2 was 1.0 decades off, too high in 10, and passes). The 43 full layers' densities were 27% off, which misses. On metals the outcome was right for 42 of 43 molecules that react on heating, and 18 of 27 that leave whole, which misses. Another 5 of its slowest cases hadn't ended. No rate was checked for a precursor of Mo, Ru or Hf, on a native oxide, or for any precursor on a layer.", "In r²SCAN+rVV10, 39 bound states moved by 0.02 eV on average (1% of the binding), and by 0.2 eV at most. The tops of 34 fastest reactions moved by 0.11 eV (11% of the barrier): four were lower by 0.1 to 0.5 eV, and three were higher, the worst by 0.8 and 1.2 eV. Once a slower reaction's top fell by 0.5 eV, which made it the fastest. Both searches share their potentials and their rules for sites, so they can miss the same path.", "Outside the rates, energies are electronic ones, extrapolated to no smearing, with no zero-point, thermal or entropy terms and no spin–orbit coupling. They hold for this slab and coverage, and the slab's size wasn't varied for this case.", "The face is one ideal slab, without steps, defects or impurities other than any that its description names, and it carries one such molecule in each cell.", "These are calculated steps on ideal slabs, and no forecast of whether or where a film grows, even where the methods agree. A rule that we built on such steps called 22 of 50 published cases of selective deposition rightly (44%), where always saying “no selectivity” gets 25."], "binding": {"value": {"quantity": "adsorption energy, which is negative where it binds. With its sign turned it's the barrier to desorption, if none lies in the way of adsorption", "eV": {"r²SCAN+rVV10": -1.23, "optB88-vdW": -0.96, "rev-vdW-DF2": -0.94, "RPBE": 0.28}, "agreement": "The slab's 3 methods with dispersion agree on the sign, and span 0.29 eV, or 24% of r²SCAN+rVV10's value. RPBE, without dispersion, has the opposite sign to r²SCAN+rVV10."}, "relaxed_poses_above_the_lowest_in_r²SCAN+rVV10_eV": "0.00, 0.04, 0.09, 0.09, 0.09, 0.15. These are the relaxations' own energies, before any search for a lower magnetic state.", "held_by": "2 bonds between its S and the face's Cu", "shortest_distances_Å": {"its S to the face's Cu": 2.34}, "states": {"the surface alone": {"bonded_neighbours_Å": {"Cu49": "9 Cu at 2.50 to 2.52", "Cu50": "9 Cu at 2.50 to 2.52"}, "bader_charges_e": {"Cu49": -0.03, "Cu50": -0.03}, "work_function_eV": 4.93, "d_band_centres_from_the_fermi_level_eV": {"Cu49": -2.64, "Cu50": -2.64}, "dipole_e_Å": 0.0}, "the free molecule": {"bonded_neighbours_Å": {"S65": "H69 1.34, C66 1.82", "S68": "H74 1.34, C67 1.82"}, "bader_charges_e": {"S65": 0.0, "S68": 0.0}, "homo_lumo_gap_eV": {"r²SCAN+rVV10": 5.4}}, "the bound molecule": {"bonded_neighbours_Å": {"Cu49": "S65 2.34, 9 Cu at 2.53 to 2.58", "Cu50": "S68 2.38, 9 Cu at 2.52 to 2.58", "S65": "H69 1.35, C66 1.84, Cu49 2.34", "S68": "H74 1.35, C67 1.84, Cu50 2.38"}, "bader_charges_e": {"Cu49": 0.08, "Cu50": 0.09, "S65": 0.0, "S68": -0.01, "sum over the atoms from the gas": 0.1}, "work_function_eV": 3.31, "dipole_e_Å": 0.79}}, "vibrations": {"method": "r²SCAN+rVV10, harmonic, with imaginary wavenumbers written as negative", "moving_atoms": "C2H6S2", "zero_point_energy_less_the_reactants_eV": 0.02, "wavenumbers_per_cm": [3107, 3075, 3044, 2938, 2602, 2593, 1440, 1433, 1298, 1275, 1203, 1136, 1030, 978, 910, 833, 727, 657, 595, 451, 414, 382, 233, 176, 144, 134, 99, 48, 45, 38]}, "positions_Å": "Cu49 0.00 5.80 12.25; Cu50 -1.28 8.03 12.25; S65 0.46 5.56 14.53; C66 -0.97 5.71 15.69; C67 -2.10 6.61 15.23; S68 -1.45 8.22 14.62; H69 1.02 6.75 14.83; H70 -0.55 6.04 16.64; H71 -1.34 4.69 15.80; H72 -2.66 6.14 14.41; H73 -2.77 6.81 16.06; H74 -2.62 8.89 14.70"}, "reactions": [{"sort": "scission of its S–H bond", "equation": "ethanedithiol → C₂H₅S₂* + H*, by S–H scission", "reacting_bonds": {"where_the_path's_search_began": "over one Cu atom", "bonds_to_break": ["S68–H74"], "pairs_that_the_search_drew_together": ["H74–Cu50", "S68–Cu50"]}, "outcome": "One saddle was found on the path. The product has a lower form, which a learned potential found and DFT relaxed, and the way to it wasn't calculated. The reaction energy is that form's.", "values": [{"quantity": "barrier, from the bound molecule to the highest saddle", "eV": {"r²SCAN+rVV10": 0.34, "optB88-vdW": 0.42, "rev-vdW-DF2": 0.37, "RPBE": 0.42}, "agreement": "The slab's 3 methods with dispersion span 0.08 eV, or 24% of r²SCAN+rVV10's value."}, {"quantity": "energy of the highest saddle, from the reactants apart", "eV": {"r²SCAN+rVV10": -0.89, "optB88-vdW": -0.54, "rev-vdW-DF2": -0.57, "RPBE": 0.71}, "agreement": "The slab's 3 methods with dispersion agree on the sign, and span 0.35 eV, or 39% of r²SCAN+rVV10's value. RPBE, without dispersion, has the opposite sign to r²SCAN+rVV10."}, {"quantity": "reaction energy with all the products on the surface, from the reactants apart", "eV": {"r²SCAN+rVV10": -2.18, "optB88-vdW": -1.6, "rev-vdW-DF2": -1.64, "RPBE": -0.3}, "agreement": "The slab's 3 methods with dispersion agree on the sign, and span 0.58 eV, or 27% of r²SCAN+rVV10's value. RPBE, without dispersion, has the same sign as r²SCAN+rVV10."}], "states": [{"state": "the path's start", "is": "a minimum", "energy_eV": -1.23, "lengths_Å": {"S68–H74": 1.35, "H74–Cu50": 2.91, "S68–Cu50": 2.38}, "bonded_neighbours_Å": {"Cu50": "S68 2.38, 9 Cu at 2.52 to 2.58", "S68": "H74 1.35, C67 1.83, Cu50 2.38", "H74": "S68 1.35"}, "bader_charges_e": {"Cu50": 0.09, "S68": -0.01, "H74": 0.01, "sum over the atoms from the gas": 0.1}, "work_function_eV": 3.31, "dipole_e_Å": 0.79, "other_bonds_since_the_reactants": "Cu49–S65 formed"}, {"state": "the saddle", "is": "a saddle", "energy_eV": -0.89, "lengths_Å": {"S68–H74": 1.76, "H74–Cu50": 1.83, "S68–Cu50": 2.39}, "imaginary_wavenumber_per_cm": 681, "bonded_neighbours_Å": {"Cu50": "H74 1.83, S68 2.39, 9 Cu at 2.52 to 2.60", "S68": "C67 1.82, Cu50 2.39", "H74": "Cu62 1.81, Cu50 1.83"}, "bader_charges_e": {"Cu50": 0.14, "S68": -0.25, "H74": -0.06, "sum over the atoms from the gas": -0.25}, "work_function_eV": 3.92, "dipole_e_Å": 0.5, "other_bonds_since_the_reactants": "Cu49–S65 and Cu62–H74 formed"}, {"state": "the path's end", "is": "a minimum", "energy_eV": -2.06, "lengths_Å": {"S68–H74": 3.63, "H74–Cu50": 1.77, "S68–Cu50": 3.16}, "bonded_neighbours_Å": {"Cu50": "H74 1.77, 9 Cu at 2.47 to 2.60", "S68": "C67 1.84, Cu54 2.26, Cu55 2.30", "H74": "Cu62 1.70, Cu51 1.70, Cu50 1.77"}, "bader_charges_e": {"Cu50": 0.11, "S68": -0.42, "H74": -0.31, "sum over the atoms from the gas": -0.65}, "work_function_eV": 3.76, "dipole_e_Å": 0.58, "other_bonds_since_the_reactants": "Cu49–S65, Cu51–H74, Cu54–S68, Cu55–S68 and Cu62–H74 formed"}, {"state": "the settled product", "bonded_neighbours_Å": {"Cu50": "9 Cu at 2.43 to 2.56", "S68": "C67 1.84, Cu54 2.27, Cu55 2.28", "H74": "Cu51 1.73, Cu63 1.73, Cu62 1.73"}, "bader_charges_e": {"Cu50": 0.04, "S68": -0.4, "H74": -0.31}, "work_function_eV": 3.79, "dipole_e_Å": 0.56}], "vibrations_at_its_top": {"method": "r²SCAN+rVV10, harmonic, with imaginary wavenumbers written as negative", "moving_atoms": "C2H6S2", "zero_point_energy_less_the_reactants_eV": -0.14, "wavenumbers_per_cm": [3099, 3052, 3035, 2874, 2576, 1437, 1421, 1288, 1278, 1193, 1142, 1003, 970, 868, 745, 738, 670, 614, 581, 463, 401, 241, 201, 173, 159, 127, 71, 54, 42, -688]}, "positions_Å": {"the saddle": "Cu49 -0.01 5.79 12.25; Cu50 -1.25 8.03 12.26; Cu62 -3.81 8.01 12.13; S65 0.43 5.64 14.52; C66 -1.04 5.82 15.59; C67 -2.09 6.82 15.14; S68 -1.43 8.42 14.61; H69 0.88 6.90 14.72; H70 -0.65 6.07 16.58; H71 -1.48 4.82 15.64; H72 -2.68 6.40 14.31; H73 -2.79 6.99 15.97; H74 -2.60 8.66 13.32", "the settled product": "Cu49 -0.02 5.80 12.27; Cu50 -1.29 7.98 12.07; Cu51 -2.56 10.18 12.17; Cu54 1.27 7.99 12.21; Cu55 -0.04 10.21 12.24; Cu62 -3.80 8.00 12.17; Cu63 -5.04 10.18 12.18; S65 0.37 5.63 14.58; C66 -0.38 6.95 15.62; C67 -0.76 8.24 14.92; S68 0.65 9.09 14.11; H69 1.62 6.14 14.57; H70 0.33 7.12 16.43; H71 -1.27 6.49 16.04; H72 -1.57 8.05 14.20; H73 -1.16 8.94 15.66; H74 -3.80 9.45 13.13"}}, {"sort": "scission of its C–S bond", "equation": "ethanedithiol → HS* + C₂H₄* + HS*, in which further bonds part too", "reacting_bonds": {"where_the_path's_search_began": "with the molecule's C brought to a Cu atom bonded to nine Cu, and its S to a Cu atom bonded to nine Cu", "bonds_to_break": ["C67–S68"], "pairs_that_the_search_drew_together": ["C67–Cu50", "S68–Cu54"]}, "outcome": "One saddle was found on the path.", "doubts": ["Some of these results are doubtful; see the notes after them."], "values": [{"quantity": "barrier, from the bound molecule to the highest saddle", "eV": {"r²SCAN+rVV10": 0.59, "optB88-vdW": 0.62, "rev-vdW-DF2": 0.59, "RPBE": 0.63}, "agreement": "The slab's 3 methods with dispersion span 0.03 eV, or 5% of r²SCAN+rVV10's value."}, {"quantity": "energy of the highest saddle, from the reactants apart", "eV": {"r²SCAN+rVV10": -0.64, "optB88-vdW": -0.34, "rev-vdW-DF2": -0.35, "RPBE": 0.91}, "agreement": "The slab's 3 methods with dispersion agree on the sign, and span 0.30 eV, or 47% of r²SCAN+rVV10's value. RPBE, without dispersion, has the opposite sign to r²SCAN+rVV10."}, {"quantity": "reaction energy with all the products on the surface, from the reactants apart", "eV": {"r²SCAN+rVV10": -2.58, "optB88-vdW": -1.86, "rev-vdW-DF2": -1.87, "RPBE": -0.36}, "agreement": "The slab's 3 methods with dispersion agree on the sign, and span 0.72 eV, or 28% of r²SCAN+rVV10's value. RPBE, without dispersion, has the same sign as r²SCAN+rVV10."}], "states": [{"state": "the saddle", "is": "a saddle", "energy_eV": -0.64, "lengths_Å": {"C67–S68": 2.16, "C67–Cu50": 3.67, "S68–Cu54": 2.38}, "imaginary_wavenumber_per_cm": 423, "bonded_neighbours_Å": {"Cu50": "S68 2.28, 9 Cu at 2.50 to 2.59", "Cu54": "S68 2.38, 9 Cu at 2.46 to 2.64", "C67": "H72 1.08, H73 1.08, C66 1.44, S68 2.16", "S68": "H74 1.35, C67 2.16, Cu50 2.28, Cu54 2.38"}, "bader_charges_e": {"Cu50": 0.1, "Cu54": 0.07, "C67": -0.03, "S68": -0.19, "sum over the atoms from the gas": -0.29}, "work_function_eV": 3.65, "dipole_e_Å": 0.63, "other_bonds_since_the_reactants": "Cu49–S65 and Cu52–S65 formed"}, {"state": "the path's end", "is": "a minimum", "energy_eV": -2.58, "lengths_Å": {"C67–S68": 3.72, "C67–Cu50": 3.29, "S68–Cu54": 2.29}, "bonded_neighbours_Å": {"Cu50": "S68 2.33, 9 Cu at 2.48 to 2.60", "Cu54": "S68 2.29, 9 Cu at 2.48 to 2.60", "C67": "H73 1.08, H72 1.09, C66 1.38, Cu61 2.18", "S68": "H74 1.37, Cu54 2.29, Cu50 2.33, Cu55 2.60"}, "bader_charges_e": {"Cu50": 0.12, "Cu54": 0.12, "C67": -0.12, "S68": -0.39, "sum over the atoms from the gas": -0.86}, "work_function_eV": 4.33, "dipole_e_Å": 0.3, "other_bonds_since_the_reactants": "Cu49–S65, Cu50–S68, Cu52–S65, Cu53–S65, Cu55–S68, Cu61–C66 and Cu61–C67 formed, and S65–C66 parted"}], "notes_on_the_results": {"doubts": ["By the path's end, Cu49–S65, Cu52–S65, Cu53–S65 and Cu61–C66 formed, and S65–C66 parted too. The energies include that."]}}], "other_sorts_that_were_searched": [{"sort": "scission of one of its C–H bonds", "equation": "ethanedithiol → C₂H₅S₂* + H*, by C–H scission", "outcome": "The potential ranked it behind those above, so DFT didn't follow it."}], "rates": {"about": "Rates are by transition-state theory, from each named method's energies on r²SCAN+rVV10's structures, with a value for each temperature. The spread is the range of the methods' logarithms. rev-vdW-DF2 and optB88-vdW are close kin, so their agreement shows little. Gases are ideal, with their translation, rigid rotation, symmetry number and spin. Calculated vibrations are r²SCAN+rVV10's harmonic ones, of the whole molecule and of the surface's light atoms that it engages. A small imaginary one counts as real, and any under 50 cm⁻¹ is raised to that. Estimated vibrations come from a rule of ours, which turns a gas's rigid motions into soft vibrations and is fitted to calculated ones, so their prefactors are only typical ones. On 919 calculated states, most of them outside that fit, it misses the free energy's thermal part by 12% on average (about 13-fold in a rate at 280 °C), and by far more with bulky ligands, so it's shifted to match a like calculated state where there is one. Every site is taken to cover 0.2 nm², to match the calculated one, to ignore its neighbours and to trap each molecule that strikes it while it's empty. Desorption follows from that by detailed balance. “At once” marks a constant over kT/h, about 10¹³ s⁻¹, where this theory fails and no spread is given. A reaction's rate is how fast an unreacted site is converted for good, if that were its only reaction. A product can fall back until its by-product leaves, or until a further step uses it up, which is assumed to take a second. Only the time that a site spends unreacted is counted, so a rate can exceed that step's. An H atom that splits off an arriving molecule on a metal is assumed not to return. The rate includes the wait for a molecule, so it can't exceed the collisions, and methods that all reach that limit may still differ on the barrier. Tunnelling, other conformers and a weakly bound molecule's free gliding are left out, so the spread isn't the whole error. These are single steps on an ideal face, and not rates of growth.", "celsius": [150, 250, 350, 450], "gas_pressure_Pa": 10, "log10_collisions_with_a_site_per_second": [4.4, 4.4, 4.3, 4.3], "the_whole_molecule": {"vibrations": "calculated", "entropy_of_adsorption_J_per_mol_K_at_250_C_and_1_bar": -171, "desorption": {"log10_prefactor_per_second_at_250_C": 17.1, "arrhenius_activation_energy_eV_at_250_C": {"r²SCAN+rVV10": 1.14, "rev-vdW-DF2": 0.85, "optB88-vdW": 0.87}, "log10_rate_constant_per_second": {"r²SCAN+rVV10": [3.6, 6.2, 7.9, 9.1], "rev-vdW-DF2": [7.0, 9.0, 10.3, 11.2], "optB88-vdW": [6.8, 8.8, 10.1, 11.0], "spread": [3.4, 2.8, 2.4, 2.1]}}, "log10_share_of_sites_taken_if_it_did_not_react": {"r²SCAN+rVV10": [-0.1, -1.8, -3.6, -4.8], "rev-vdW-DF2": [-2.6, -4.6, -5.9, -6.9], "optB88-vdW": [-2.3, -4.4, -5.7, -6.7], "spread": [2.5, 2.8, 2.3, 2.1]}}, "reactions": [{"equation": "ethanedithiol → C₂H₅S₂* + H*, by S–H scission", "note": "By r²SCAN+rVV10 at 350 °C its H could return within a second, so its rate holds only if that H is carried off.", "vibrations": "calculated", "over_its_transition_state_from_the_bound_molecule": {"log10_prefactor_per_second_at_250_C": 12.8, "arrhenius_activation_energy_eV_at_250_C": {"r²SCAN+rVV10": 0.21, "rev-vdW-DF2": 0.24, "optB88-vdW": 0.3}, "log10_rate_constant_per_second": {"r²SCAN+rVV10": [10.3, 10.8, 11.1, 11.4], "rev-vdW-DF2": [9.9, 10.5, 10.9, 11.1], "optB88-vdW": [9.3, 10.0, 10.4, 10.8], "spread": [1.0, 0.8, 0.7, 0.6]}}, "log10_reverse_rate_constant_per_second": {"r²SCAN+rVV10": [-1.1, 1.7, 3.7, 5.1], "rev-vdW-DF2": [1.5, 3.8, 5.4, 6.6], "optB88-vdW": [1.6, 3.9, 5.5, 6.6], "spread": [2.7, 2.2, 1.8, 1.5]}, "log10_chance_that_a_colliding_molecule_reacts_before_it_leaves": {"r²SCAN+rVV10": [0.0, 0.0, 0.0, 0.0], "rev-vdW-DF2": [0.0, 0.0, -0.1, -0.3], "optB88-vdW": [0.0, 0.0, -0.2, -0.4], "spread": [0.0, 0.0, 0.2, 0.4]}, "log10_rate_per_site_per_second_if_it_were_the_only_reaction": {"r²SCAN+rVV10": [4.4, 4.4, 4.3, 4.3], "rev-vdW-DF2": [4.4, 4.4, 4.2, 4.0], "optB88-vdW": [4.4, 4.4, 4.2, 3.9], "spread": [0.0, 0.0, 0.1, 0.4]}}, {"equation": "ethanedithiol → HS* + C₂H₄* + HS*, in which further bonds part too", "vibrations": "calculated and estimated", "over_its_transition_state_from_the_bound_molecule": {"log10_prefactor_per_second_at_250_C": 13.5, "log10_rate_constant_per_second": {"r²SCAN+rVV10": [7.0, 8.2, 9.1, 9.7], "rev-vdW-DF2": [6.9, 8.2, 9.0, 9.7], "optB88-vdW": [6.6, 7.9, 8.8, 9.5], "spread": [0.4, 0.3, 0.3, 0.2]}}, "log10_rate_per_site_per_second_if_it_were_the_only_reaction": {"r²SCAN+rVV10": [4.4, 4.4, 4.3, 3.8], "rev-vdW-DF2": [4.1, 3.4, 1.1, -0.9], "optB88-vdW": [4.0, 3.3, 1.0, -1.0], "spread": [0.4, 1.1, 3.3, 4.8]}}]}, "run_times": ["placing of the adsorbate's starts, by geometry alone: 4 s on 4 vCPUs (AMD EPYC).", "relaxations with a learned potential, and not DFT, 2 runs (74 atoms): 1 to 22 s each on one shared H100.", "anneals by molecular dynamics, and relaxations with a learned potential, and not DFT, 3 runs (74 atoms): 51 to 75 s each on one shared H100.", "search for poses with the learned potential PET-MAD-S 1.6.0 and D3 (74 atoms): 694 s on 16 vCPUs (AMD EPYC).", "r²SCAN+rVV10 relaxation, with the learned potential PET-MAD choosing the steps, 9 runs (64 to 74 atoms): 83 to 377 s each on 16 vCPUs (AMD EPYC, Intel Xeon).", "r²SCAN+rVV10 single point, with a search for lower electronic states, 10 runs (64 to 74 atoms): 494 to 1,850 s each on 16 vCPUs (AMD EPYC, Intel Xeon).", "r²SCAN+rVV10 relaxation of a molecule in the DFT code, with the learned potential PET-MAD choosing the steps (10 atoms): 45 s on 8 vCPUs (Intel Xeon).", "r²SCAN+rVV10 single point of a molecule in the DFT code, with a search for lower electronic states (10 atoms): 73 s on 8 vCPUs (Intel Xeon).", "search for the step's paths with the learned potential PET-MAD and D3(BJ), 3 runs (74 atoms): 1,471 to 2,710 s each on 16 vCPUs (AMD EPYC).", "r²SCAN+rVV10 search for saddles and their ends in the DFT code, with the learned potential PET-MAD choosing the steps, 2 runs (74 atoms): 1,546 to 2,752 s each on 32 vCPUs (AMD EPYC, Intel Xeon).", "rev-vdW-DF2 single point, with a search for lower electronic states, 3 runs (64 to 74 atoms): 218 to 1,132 s each on 16 vCPUs (AMD EPYC, Intel Xeon).", "optB88-vdW single point, with a search for lower electronic states, 3 runs (64 to 74 atoms): 267 to 856 s each on 16 vCPUs (AMD EPYC, Intel Xeon).", "RPBE single point, with a search for lower electronic states, 3 runs (64 to 74 atoms): 198 to 1,065 s each on 16 vCPUs (AMD EPYC, Intel Xeon).", "rev-vdW-DF2 single point of a molecule in the DFT code, with a search for lower electronic states (10 atoms): 28 s on 8 vCPUs (Intel Xeon).", "optB88-vdW single point of a molecule in the DFT code, with a search for lower electronic states (10 atoms): 32 s on 8 vCPUs (Intel Xeon).", "RPBE single point of a molecule in the DFT code, with a search for lower electronic states (10 atoms): 15 s on 8 vCPUs (Intel Xeon).", "rev-vdW-DF2 single points on 3 structures in the DFT code, with a search for lower electronic states, 2 runs (74 atoms): 1,030 to 1,424 s each on 16 vCPUs (AMD EPYC).", "optB88-vdW single points on 3 structures in the DFT code, with a search for lower electronic states, 2 runs (74 atoms): 1,653 to 1,721 s each on 16 vCPUs (AMD EPYC).", "RPBE single points on 3 structures in the DFT code, with a search for lower electronic states, 2 runs (74 atoms): 1,001 to 1,512 s each on 16 vCPUs (AMD EPYC).", "r²SCAN+rVV10 force constants by finite differences in the DFT code, 4 runs (74 atoms): 2,859 to 6,665 s each on 16 vCPUs (AMD EPYC, Intel Xeon).", "r²SCAN+rVV10 force constants by finite differences in the DFT code (10 atoms): 361 s on 8 vCPUs (Intel Xeon)."]}